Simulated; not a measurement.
{"formula": "Ba3B6O11F2", "space_group": "P2_1", "property": "refractive index and optical absorption", "method": {"name": "r²SCAN by independent particles, moved to HSE06's gap, without excitons, local fields, phonons or spin–orbit coupling", "program": "dft", "known_error": "In our tests on 54 crystals with direct gaps over 1.2 eV, it missed the refractive index measured below the gap by 3% on average, while Abbe numbers were about a quarter too high, and absorption near the edge was often only half the measured."}, "notes": ["The onsets share the error of HSE06's gap. In our tests on 19 crystals other than halides to which it gave over 6 eV, HSE06 missed the measured gap, mostly an edge of absorption, by 0.65 eV on average, and was usually too narrow.", "The remaining notes are on the crystal's structure and ground state.", "The gap in r²SCAN is typically 20 to 30% too narrow, by our tests."], "structure": {"cell": {"a": 6.571, "b": 8.521, "c": 9.696, "beta": 101.27}, "sites": [["Ba", "2a", 0.0054, 0, 0.2398], ["Ba", "2a", 0.4363, 0.1537, 0.9649], ["Ba", "2a", 0.4383, 0.6465, 0.4578], ["B", "2a", 0.0052, 0.3202, 0.4524], ["B", "2a", 0.0791, 0.6274, 0.1358], ["B", "2a", 0.0821, 0.8528, 0.9338], ["B", "2a", 0.0916, 0.0959, 0.6349], ["B", "2a", 0.289, 0.3818, 0.2026], ["B", "2a", 0.3091, 0.8596, 0.7335], ["O", "2a", 0.0067, 0.6761, 0.2648], ["O", "2a", 0.0538, 0.4765, 0.4483], ["O", "2a", 0.0578, 0.022, 0.9584], ["O", "2a", 0.1164, 0.2917, 0.1582], ["O", "2a", 0.1214, 0.773, 0.0692], ["O", "2a", 0.1415, 0.2207, 0.535], ["O", "2a", 0.1765, 0.7612, 0.6237], ["O", "2a", 0.2618, 0.8214, 0.8687], ["O", "2a", 0.2841, 0.5414, 0.1864], ["O", "2a", 0.2876, 0.0241, 0.6958], ["O", "2a", 0.4704, 0.307, 0.2637], ["F", "2a", 0.3583, 0.4359, 0.8874], ["F", "2a", 0.3675, 0.933, 0.3863]], "relaxed_in": "r²SCAN", "starting_structure": "a measured one from the Crystallography Open Database"}, "values": {"refractive_index_at_long_wavelengths": 1.64, "electronic_permittivity": 2.7, "refractive_index_at_589_nm": 1.66, "refractive_index_at_589_nm_by_polarisation": {"at 25° from c": 1.63, "along b": 1.67, "at 37° from a": 1.67}, "birefringence_at_long_wavelengths": 0.039, "birefringence_at_589_nm": 0.04, "abbe_number": 81, "onset_of_direct_absorption_at_1_per_μm_eV": 7.59, "onset_above_band_gap_eV": 0.51, "onset_of_direct_absorption_at_10_per_μm_eV": 8.41, "direct_absorption_at_589_nm_per_μm": 0, "efficiency_of_an_ideal_solar_cell_0.5_μm_thick_by_direct_absorption_percent": 0.0}, "ground_state": {"method": "r²SCAN", "program": "dft", "energy_above_hull_meV_per_atom": 0, "magnetic_order": "none"}, "notes_on_the_results": {"notes": ["Every transition is moved up by 1.14 eV, which makes the least direct gap 7.08 eV, as in HSE06. That is also its band gap.", "The transition across r²SCAN's least direct gap, at Γ, is forbidden or nearly so: its Kane energy 2|p|²/m is under 0.01 eV. The first transition at that point whose mean Kane energy is 1 eV or more lies 1.85 eV higher.", "Direct absorption that is under 1 per μm, but can still matter in a thick piece, begins at the least direct gap of 7.08 eV.", "Some polarisation reaches 1 per μm at 7.55 eV, and at 7.77 eV all of them do, a spread of 0.22 eV. The first polarisation lies along b and the last at 40° from c, 90° apart.", "Up to 14 eV, the mean ε₂, smoothed, has a peak of 2.9 at 11.5 eV."]}, "run_times": {"this_property": ["HSE06 single point with band energies (44 atoms, 12 k-points, bands at 1 k-point): 52 s on 16 vCPUs (AMD EPYC).", "r²SCAN single point with independent-particle optics, 2 runs (44 atoms, 36 k-points): 28 s (1 k-point for the optics, 114 empty bands) and 14 min (158 empty bands) on 16 vCPUs (AMD EPYC).", "Together these used 4.1 vCPU-hours."]}}